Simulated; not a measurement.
{"formula": "K", "space_group": "Im-3m", "property": "electron–phonon coupling and superconductivity", "method": {"name": "Harmonic phonons and their coupling to the electrons by linear response in r²SCAN, without spin–orbit coupling, and then the isotropic Eliashberg equations, with an assumed μ* of 0.13, the conventional value (arXiv:cond-mat/9604124), which we take at the phonons' root mean square energy", "program": "dft", "known_error": "In our tests on 39 superconductors it gave 0.3 to 5.5 times the measured transition temperature, and typically 1.3 times, on 20 its λ was typically 1.5 times the value inferred from experiment, and a few metals that hardly superconduct, or don't, got transitions of up to 12 K."}, "notes": ["The mesh of phonons stands for a supercell 14 Å wide. The electrons' smearing of 0.4 eV, with which the phonons were calculated, can hide a weak charge-density wave. For the sums over the Fermi surface, the phonons and their coupling were interpolated onto a much denser mesh.", "A transition temperature of zero means that none was found down to 0.1 K."], "caution": "Some of these results are doubtful; see the notes after them.", "values": {"electron_phonon_coupling_lambda": 0.11, "most_strongly_coupled_share_of_the_zone_that_gives_half_of_lambda_percent": 35, "superconducting_temperature_K": 0.0, "superconducting_temperature_at_other_mu_star_K": {"0.10": 0, "0.16": 0}, "superconducting_temperature_anisotropic_K": 0.0, "sommerfeld_coefficient_with_phonon_enhancement_mJ_per_K2_per_mol_of_formula_units": 1.9, "states_of_both_spins_at_fermi_level_per_eV_per_atom": 0.74, "plasma_energy_eV": 4.2, "root_mean_square_fermi_speed_1e6_m_per_s": 0.84, "coupling_weighted_logarithmic_mean_phonon_energy_meV": 6.4, "coupling_weighted_root_mean_square_phonon_energy_meV": 7.4, "lambda_times_mean_square_phonon_energy_meV2": 5.7, "phonon_energy_below_which_half_of_lambda_lies_meV": 7.8, "highest_phonon_energy_meV": 9.8}, "measured": ["The measured resistivity is 7.2 μΩ cm, at 293 K (quoted by Wikipedia).", "The measured Sommerfeld coefficient is 2.08 mJ/K² per mole of formula units, from the heat capacity (quoted by Wikipedia).", "A measured resistivity includes scattering by defects, and in a magnet by spins.", "A measured coefficient includes the enhancement of the electrons' mass by phonons and by spin fluctuations.", "Measured: Sommerfeld coefficient 2.08 mJ/(K²·mol of atoms) (low temperature).", "Measured: Sommerfeld coefficient 2.1 mJ/(K²·mol of atoms) (bcc).", "Measured: electron–phonon coupling constant 0.13 (recommended thermodynamic lambda).", "Measured: electron–phonon coupling constant 0.11 (point-contact (transport-like) lambda, free-electron model, point-contact spectroscopy).", "Measured: plasma energy 3.84 eV (300 K, extrapolated from infrared, Drude fit from infrared).", "Measured: plasma energy 3.9 eV.", "Measured: plasma energy 3.94 eV (from optical plasma edge, core polarisation neglected)."], "structure": {"cell": {"a": 5.346}, "sites": [["K", "2a", 0, 0, 0]], "relaxed_in": "r²SCAN", "starting_structure": "a measured one from the Crystallography Open Database"}, "ground_state": {"method": "r²SCAN", "program": "dft", "energy_above_hull_meV_per_atom": 0, "magnetic_order": "none"}, "notes_on_the_results": {"notes": ["With an eighth of the points on the mesh for the Fermi surface, λ comes out within 1%. The full mesh's density of states is within 3% of the converged one. The phonons' own mesh wasn't refined. The phonons were calculated directly at none of the wavevectors that would double the primitive cell, so an instability there could be missed.", "The remaining notes are on the crystal's structure and ground state.", "Its volume ends 6% larger than in the measured structure from which it began, which is beyond the usual error."]}, "run_times": {"this_property": ["r²SCAN single point (1 atom, 5×5×5 k-mesh): 4 s on 4 vCPUs (AMD EPYC).", "r²SCAN relaxation, 2 runs (1 atom, 2 steps): 5 s (11×11×11 k-mesh) and 6 s (14×14×14 k-mesh) on 4 vCPUs (AMD EPYC).", "r²SCAN DFPT electron–phonon coupling with its ground state, Boltzmann resistivity and Eliashberg equations (1 atom, 9×9×9 k-mesh, 3×3×3 q-mesh, 26×26×26 fine k- and q-mesh): 86 s on 16 vCPUs (Intel Xeon).", "Together these used 24 vCPU-minutes."]}}